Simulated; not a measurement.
{"material": "amorphous Hf₀.₉Sc₀.₁O₁.₉₅ on InSb", "family": "amorphous insulators on silicon, germanium and other cubic channels", "design": {"channel": "InSb", "host": "Hf", "guest": "Sc", "share": 0.1, "nitrogen": 0}, "what": "one periodic stack of amorphous Hf₀.₉Sc₀.₁O₁.₉₅ and InSb(001), with two interfaces", "formula": "Hf54In48Sc6O129Sb40", "method": "A stack is periodic, with two abrupt interfaces on InSb(001), and has no native oxide, interlayer, hydrogen or fixed charge. Both of the channel's faces end in In. The insulator has just enough extra anions to take the electrons of the faces' cut bonds. The insulator was melted and quenched between the faces by the learned potential PET-MAD, with every mass set to 25 u, under restraints that keep the channel whole, its back bonds free of anions, the anions apart and the film unpolarised. Then r²SCAN relaxed it for up to about eight steps at one k-point, with the channel's inner planes held, and lined up the two sides by the potentials at their atoms. The insulator's edges are medians over 6 cells of the glass alone, which PET-MAD quenched and r²SCAN relaxed. They are from PBE0 with 1/ε∞ of exact exchange, in one snapshot of PET-MAD's zero-point and 300 K vibrations. The channel's edges are HSE06's at r²SCAN's lattice, with the valence edge raised as spin–orbit coupling raises r²SCAN's. The code is our DFT code, but for the channel's lattice and spin–orbit shift and the glass's ε∞, which are VASP's.", "check_against_measurements": {"summary": "This method failed its check, against internal photoemission from one group on 12 channels and photoemission from seven groups on silicon. Between channels, a change in the insulator's conduction edge over the channel's valence edge was 0.68 eV off (root mean square), where 0.5 was allowed and predicting no change gives 0.70. A change of insulator was 0.69 eV off for electrons, against 0.64, and 0.87 for holes, against 0.92. Without silica, both were about twice as far off as predicting no change. Against internal photoemission, the conduction edges of insulators other than silica lay 0.5 eV too low on silicon, on average, and 0.5 eV too high on germanium. Barriers for holes were 0.7 eV too high on average, and Al₂O₃'s and HfO₂'s on silicon 0.9 to 2.3 eV too high. Nine of the alloy channels weren't compared, SiGe among them. The channel's gap, which the barrier for electrons subtracts, is unchecked, as are the density, the permittivity and the bonds.", "properties": {}}, "caveats": ["The potential feels no long-range field, and it sets where the ions near the interface end up, and so the interface's dipole. Melting eight pairs again in r²SCAN moved their mean barriers by up to 0.7 eV, and the standard errors leave that out.", "A stack has a gap if r²SCAN gives it over 0.3 eV at its one k-point. The others are averaged in, and the mean is unsound if they are the majority.", "By our own rule, a cell is partly crystallised if its cations' strongest Bragg peak is over half a perfect crystal's. Glassy ones have 0.15 to 0.4 of it, and some lie between.", "The hybrid's gaps of these glasses can miss those of real films by about 2 eV either way. Silica's is 9.9 eV against a measured 8.9 (Afanas'ev and Stesmans, 2000)."], "caution": "Some of these results are doubtful; see the notes after them.", "this_stack": {"electron_barrier_ev": 3.05, "hole_barrier_ev": 2.993, "r2scan_gap_at_one_k_point_ev": 1.012}, "mean_of_all_stacks": {"electron_barrier_ev": 3.158, "hole_barrier_ev": 2.886, "percent_with_a_gap": 100.0}, "partly_crystallised": false, "strongest_bragg_peak_of_the_cations": 0.16, "mean_atom_of_the_channel_faces": {"bonds_to_insulator_anions": 2.438, "bonds_to_insulator_cations": 0.188, "bonds_along_the_face": 0.0, "share_with_under_four_bonds": 0.062}, "largest_force_left_ev_angstrom": 0.078, "quench_ps": 13.8, "structure_from_learned_potential": {"lattice_angstrom": [[13.113, 0.0, 0.0], [0.0, 13.113, 0.0], [0.0, 0.0, 33.493]], "sites_fractional": [["In", 0.9821, 0.9946, 0.4716], ["In", 0.2695, 0.2627, 0.4601], ["In", 0.0001, 0.5128, 0.5022], ["In", 0.2947, 0.792, 0.4861], ["In", 0.5316, 0.9735, 0.4925], ["In", 0.7445, 0.1999, 0.5061], ["In", 0.5686, 0.542, 0.4927], ["In", 0.7644, 0.7726, 0.4869], ["Sb", 0.1082, 0.3882, 0.4411], ["Sb", 0.4005, 0.1093, 0.4391], ["Sb", 0.1371, 0.8761, 0.4385], ["Sb", 0.3883, 0.6218, 0.4481], ["Sb", 0.6445, 0.37, 0.4474], ["Sb", 0.8609, 0.14, 0.4369], ["Sb", 0.6313, 0.867, 0.4331], ["Sb", 0.8793, 0.6218, 0.4455], ["In", 0.9996, 0.2542, 0.3904], ["In", 0.2574, 0.0045, 0.3906], ["In", 0.0029, 0.7477, 0.3935], ["In", 0.2531, 0.5059, 0.3941], ["In", 0.5106, 0.2607, 0.3936], ["In", 0.7514, 0.0034, 0.3894], ["In", 0.4929, 0.7424, 0.391], ["In", 0.7512, 0.4958, 0.3936], ["Sb", 0.125, 0.125, 0.3426], ["Sb", 0.375, 0.375, 0.3426], ["Sb", 0.125, 0.625, 0.3426], ["Sb", 0.375, 0.875, 0.3426], ["Sb", 0.625, 0.125, 0.3426], ["Sb", 0.875, 0.375, 0.3426], ["Sb", 0.625, 0.625, 0.3426], ["Sb", 0.875, 0.875, 0.3426], ["In", 0.0, 0.0, 0.2936], ["In", 0.25, 0.25, 0.2936], ["In", 0.0, 0.5, 0.2936], ["In", 0.25, 0.75, 0.2936], ["In", 0.5, 0.0, 0.2936], ["In", 0.75, 0.25, 0.2936], ["In", 0.5, 0.5, 0.2936], ["In", 0.75, 0.75, 0.2936], ["Sb", 0.125, 0.375, 0.2447], ["Sb", 0.375, 0.125, 0.2447], ["Sb", 0.125, 0.875, 0.2447], ["Sb", 0.375, 0.625, 0.2447], ["Sb", 0.625, 0.375, 0.2447], ["Sb", 0.875, 0.125, 0.2447], ["Sb", 0.625, 0.875, 0.2447], ["Sb", 0.875, 0.625, 0.2447], ["In", 0.0, 0.25, 0.1958], ["In", 0.25, 0.0, 0.1958], ["In", 0.0, 0.75, 0.1958], ["In", 0.25, 0.5, 0.1958], ["In", 0.5, 0.25, 0.1958], ["In", 0.75, 0.0, 0.1958], ["In", 0.5, 0.75, 0.1958], ["In", 0.75, 0.5, 0.1958], ["Sb", 0.125, 0.125, 0.1468], ["Sb", 0.375, 0.375, 0.1468], ["Sb", 0.125, 0.625, 0.1468], ["Sb", 0.375, 0.875, 0.1468], ["Sb", 0.625, 0.125, 0.1468], ["Sb", 0.875, 0.375, 0.1468], ["Sb", 0.625, 0.625, 0.1468], ["Sb", 0.875, 0.875, 0.1468], ["In", 0.9949, 0.0046, 0.0965], ["In", 0.2496, 0.2545, 0.0967], ["In", 0.0012, 0.493, 0.0953], ["In", 0.2504, 0.7485, 0.1005], ["In", 0.5046, 0.9986, 0.1], ["In", 0.7594, 0.2441, 0.0938], ["In", 0.5016, 0.4948, 0.0958], ["In", 0.7536, 0.7479, 0.0984], ["Sb", 0.1247, 0.3678, 0.0429], ["Sb", 0.3947, 0.1371, 0.0525], ["Sb", 0.1251, 0.8685, 0.0516], ["Sb", 0.3711, 0.6288, 0.0517], ["Sb", 0.62, 0.3608, 0.0438], ["Sb", 0.8982, 0.1327, 0.0392], ["Sb", 0.6258, 0.8727, 0.0539], ["Sb", 0.8785, 0.6267, 0.0472], ["In", 0.0864, 0.2048, 0.983], ["In", 0.2808, 0.9828, 0.0167], ["In", 0.0266, 0.7313, 0.9995], ["In", 0.2316, 0.5279, 0.002], ["In", 0.5313, 0.2066, 0.9856], ["In", 0.7589, 0.9938, 0.0063], ["In", 0.4892, 0.7572, 0.0032], ["In", 0.7196, 0.5253, 0.0065], ["O", 0.8373, 0.1057, 0.93], ["Hf", 0.5233, 0.6239, 0.6428], ["Hf", 0.937, 0.1076, 0.8846], ["O", 0.4582, 0.9306, 0.9001], ["O", 0.4796, 0.3971, 0.742], ["O", 0.8845, 0.6634, 0.756], ["O", 0.0345, 0.7959, 0.5441], ["Hf", 0.4419, 0.7785, 0.8889], ["O", 0.1249, 0.3647, 0.83], ["Hf", 0.6949, 0.1475, 0.8072], ["O", 0.2501, 0.7003, 0.8015], ["O", 0.5028, 0.8523, 0.8294], ["Hf", 0.5992, 0.6339, 0.9344], ["Hf", 0.3315, 0.001, 0.6514], ["O", 0.4507, 0.3175, 0.9168], ["Hf", 0.2818, 0.125, 0.9322], ["Hf", 0.9193, 0.8929, 0.5529], ["O", 0.1908, 0.0767, 0.9777], ["O", 0.2341, 0.5759, 0.6897], ["O", 0.1764, 0.9685, 0.6763], ["Hf", 0.4366, 0.2302, 0.8623], ["O", 0.54, 0.7481, 0.6763], ["Hf", 0.8119, 0.0325, 0.7175], ["O", 0.9613, 0.7925, 0.8182], ["Hf", 0.262, 0.3895, 0.802], ["Hf", 0.494, 0.2571, 0.7655], ["O", 0.4843, 0.2205, 0.7089], ["O", 0.2726, 0.7759, 0.5499], ["O", 0.9499, 0.393, 0.6282], ["O", 0.7499, 0.6745, 0.9231], ["O", 0.9212, 0.8367, 0.6132], ["O", 0.0324, 0.0122, 0.6089], ["Hf", 0.2304, 0.6437, 0.7445], ["O", 0.9578, 0.5125, 0.8001], ["O", 0.578, 0.1492, 0.8623], ["O", 0.5441, 0.7018, 0.7782], ["O", 0.3843, 0.4918, 0.7955], ["O", 0.3493, 0.3638, 0.4923], ["O", 0.4855, 0.2635, 0.5657], ["O", 0.7651, 0.8279, 0.5494], ["O", 0.6604, 0.0626, 0.5168], ["O", 0.5634, 0.8945, 0.5498], ["Hf", 0.1255, 0.7821, 0.8155], ["Sc", 0.7297, 0.2462, 0.6559], ["O", 0.7758, 0.7409, 0.6806], ["O", 0.5578, 0.2683, 0.6364], ["Hf", 0.5973, 0.3654, 0.5872], ["Hf", 0.1942, 0.2583, 0.623], ["O", 0.502, 0.4603, 0.6247], ["Hf", 0.2829, 0.9673, 0.8438], ["O", 0.3297, 0.4765, 0.9593], ["O", 0.6021, 0.6318, 0.9933], ["Hf", 0.4873, 0.1427, 0.6072], ["Hf", 0.2514, 0.7262, 0.6534], ["O", 0.1333, 0.7956, 0.6233], ["O", 0.3323, 0.515, 0.565], ["Hf", 0.8235, 0.5261, 0.9001], ["O", 0.3151, 0.4236, 0.8623], ["O", 0.1587, 0.4193, 0.6323], ["Sc", 0.6292, 0.6893, 0.8262], ["Hf", 0.1404, 0.7193, 0.5695], ["Hf", 0.5014, 0.3761, 0.6806], ["O", 0.4048, 0.011, 0.5902], ["Hf", 0.0253, 0.0031, 0.7838], ["Hf", 0.6609, 0.8307, 0.6731], ["Hf", 0.758, 0.386, 0.735], ["O", 0.4316, 0.1072, 0.9465], ["Hf", 0.8969, 0.7217, 0.6474], ["O", 0.5263, 0.5386, 0.6949], ["O", 0.8575, 0.2091, 0.6159], ["O", 0.6262, 0.103, 0.5977], ["Hf", 0.3898, 0.3845, 0.5461], ["Hf", 0.0573, 0.3343, 0.8864], ["O", 0.5233, 0.5241, 0.904], ["O", 0.8855, 0.8796, 0.4929], ["O", 0.9889, 0.7498, 0.9397], ["Hf", 0.8479, 0.3336, 0.58], ["O", 0.7809, 0.1532, 0.8594], ["O", 0.1417, 0.4394, 0.9135], ["Hf", 0.8767, 0.6484, 0.8174], ["O", 0.0609, 0.4723, 0.7011], ["O", 0.9972, 0.7705, 0.6859], ["O", 0.2371, 0.7795, 0.7098], ["O", 0.9887, 0.1063, 0.7431], ["Sc", 0.5624, 0.081, 0.708], ["Hf", 0.1096, 0.2015, 0.7381], ["O", 0.629, 0.0711, 0.9726], ["O", 0.3834, 0.6565, 0.7486], ["O", 0.0077, 0.9782, 0.9021], ["O", 0.4225, 0.6637, 0.8476], ["O", 0.4876, 0.7374, 0.5873], ["O", 0.6809, 0.9431, 0.7131], ["Hf", 0.5063, 0.5537, 0.7557], ["O", 0.081, 0.6807, 0.7625], ["O", 0.5985, 0.8351, 0.9568], ["O", 0.0861, 0.8799, 0.7563], ["O", 0.9959, 0.0233, 0.5322], ["O", 0.5961, 0.7392, 0.8841], ["O", 0.703, 0.1203, 0.6879], ["O", 0.3813, 0.2718, 0.8074], ["O", 0.0825, 0.2163, 0.5897], ["O", 0.1732, 0.0689, 0.7624], ["Hf", 0.6741, 0.4282, 0.82], ["Hf", 0.9633, 0.36, 0.6847], ["O", 0.7591, 0.7609, 0.8119], ["Hf", 0.0451, 0.5002, 0.5999], ["O", 0.2907, 0.1446, 0.6358], ["Sc", 0.9863, 0.5536, 0.745], ["O", 0.7313, 0.3758, 0.6175], ["O", 0.3941, 0.8979, 0.5109], ["Hf", 0.2911, 0.3759, 0.9216], ["O", 0.5319, 0.4543, 0.5434], ["Hf", 0.439, 0.5101, 0.8514], ["Sc", 0.9614, 0.7898, 0.7434], ["O", 0.668, 0.4905, 0.7606], ["O", 0.6409, 0.2537, 0.9384], ["O", 0.0903, 0.5795, 0.5471], ["Hf", 0.5425, 0.9883, 0.852], ["Hf", 0.9851, 0.8346, 0.8916], ["O", 0.7899, 0.1187, 0.7663], ["O", 0.1037, 0.7477, 0.8713], ["O", 0.6347, 0.2911, 0.7889], ["Hf", 0.8136, 0.9048, 0.8185], ["O", 0.9359, 0.4112, 0.8715], ["O", 0.0132, 0.3124, 0.7553], ["Sc", 0.0432, 0.5957, 0.9216], ["O", 0.0304, 0.2095, 0.9216], ["O", 0.2291, 0.3041, 0.7496], ["O", 0.1813, 0.6087, 0.6141], ["O", 0.957, 0.6044, 0.6205], ["O", 0.6459, 0.979, 0.902], ["O", 0.3592, 0.9876, 0.7094], ["O", 0.2966, 0.3318, 0.5903], ["O", 0.4084, 0.0672, 0.8417], ["O", 0.5625, 0.1141, 0.7709], ["O", 0.8079, 0.8892, 0.9648], ["O", 0.2401, 0.0195, 0.8951], ["Hf", 0.9582, 0.3551, 0.8094], ["Hf", 0.5187, 0.9683, 0.9532], ["Hf", 0.2055, 0.4218, 0.7047], ["O", 0.3136, 0.8277, 0.8589], ["O", 0.7103, 0.3181, 0.5469], ["O", 0.986, 0.2258, 0.8446], ["O", 0.8406, 0.2776, 0.6985], ["Hf", 0.0386, 0.9175, 0.6516], ["O", 0.6918, 0.4928, 0.9426], ["Hf", 0.2347, 0.9359, 0.7341], ["O", 0.7248, 0.4006, 0.8769], ["O", 0.2036, 0.4928, 0.7604], ["Hf", 0.3987, 0.7597, 0.7971], ["O", 0.9264, 0.5201, 0.9416], ["O", 0.3172, 0.8911, 0.7831], ["Hf", 0.6345, 0.7485, 0.5706], ["O", 0.9267, 0.0141, 0.8306], ["O", 0.881, 0.9232, 0.7622], ["O", 0.8323, 0.8619, 0.8776], ["O", 0.6564, 0.6471, 0.613], ["O", 0.8333, 0.0167, 0.5758], ["O", 0.3692, 0.6313, 0.6378], ["O", 0.8732, 0.4682, 0.7143], ["Hf", 0.687, 0.9851, 0.5713], ["O", 0.4834, 0.0556, 0.6579], ["O", 0.3359, 0.3949, 0.6717], ["O", 0.8868, 0.2227, 0.5384], ["O", 0.6532, 0.3509, 0.6953], ["O", 0.6828, 0.9874, 0.8205], ["O", 0.9184, 0.9747, 0.6824], ["O", 0.4516, 0.7052, 0.9403], ["Hf", 0.7299, 0.8316, 0.9228], ["O", 0.9503, 0.4384, 0.5545], ["O", 0.6663, 0.8748, 0.6167], ["O", 0.3325, 0.8504, 0.6298], ["O", 0.6433, 0.6698, 0.5179], ["Hf", 0.6999, 0.127, 0.911], ["Hf", 0.2988, 0.4968, 0.6209], ["Hf", 0.4062, 0.8613, 0.5714], ["O", 0.2967, 0.2235, 0.8848], ["O", 0.7542, 0.569, 0.8384], ["Hf", 0.9593, 0.1232, 0.5785], ["O", 0.2277, 0.264, 0.9544], ["O", 0.1218, 0.6179, 0.9736], ["O", 0.41, 0.9084, 0.9879], ["O", 0.9276, 0.6284, 0.8747], ["O", 0.1357, 0.9373, 0.8262], ["Hf", 0.5984, 0.3854, 0.9113], ["O", 0.1119, 0.2696, 0.683], ["O", 0.537, 0.368, 0.8522], ["O", 0.8102, 0.3599, 0.794], ["O", 0.5668, 0.5408, 0.8186]]}, "structure_after_r2scan": {"lattice_angstrom": [[13.113, 0.0, 0.0], [0.0, 13.113, 0.0], [0.0, 0.0, 33.493]], "sites_fractional": [["In", 0.984, 0.9903, 0.4727], ["In", 0.262, 0.2567, 0.4623], ["In", 0.9974, 0.5057, 0.5023], ["In", 0.2936, 0.7884, 0.488], ["In", 0.5239, 0.971, 0.4941], ["In", 0.7419, 0.1944, 0.5062], ["In", 0.5664, 0.5397, 0.4949], ["In", 0.7646, 0.772, 0.4879], ["Sb", 0.1055, 0.3852, 0.4412], ["Sb", 0.3985, 0.1091, 0.4406], ["Sb", 0.1386, 0.874, 0.4391], ["Sb", 0.3884, 0.6203, 0.4491], ["Sb", 0.6439, 0.3704, 0.4486], ["Sb", 0.8596, 0.1333, 0.4376], ["Sb", 0.6275, 0.8649, 0.435], ["Sb", 0.8782, 0.6205, 0.4465], ["In", 0.9953, 0.2507, 0.3905], ["In", 0.2571, 0.004, 0.3906], ["In", 0.0015, 0.7466, 0.3938], ["In", 0.2528, 0.5043, 0.3946], ["In", 0.51, 0.2611, 0.3944], ["In", 0.7476, 0.9991, 0.3897], ["In", 0.4917, 0.7408, 0.3912], ["In", 0.7501, 0.4957, 0.3938], ["Sb", 0.125, 0.125, 0.3426], ["Sb", 0.375, 0.375, 0.3426], ["Sb", 0.125, 0.625, 0.3426], ["Sb", 0.375, 0.875, 0.3426], ["Sb", 0.625, 0.125, 0.3426], ["Sb", 0.875, 0.375, 0.3426], ["Sb", 0.625, 0.625, 0.3426], ["Sb", 0.875, 0.875, 0.3426], ["In", 0.0, 0.0, 0.2936], ["In", 0.25, 0.25, 0.2936], ["In", 0.0, 0.5, 0.2936], ["In", 0.25, 0.75, 0.2936], ["In", 0.5, 0.0, 0.2936], ["In", 0.75, 0.25, 0.2936], ["In", 0.5, 0.5, 0.2936], ["In", 0.75, 0.75, 0.2936], ["Sb", 0.125, 0.375, 0.2447], ["Sb", 0.375, 0.125, 0.2447], ["Sb", 0.125, 0.875, 0.2447], ["Sb", 0.375, 0.625, 0.2447], ["Sb", 0.625, 0.375, 0.2447], ["Sb", 0.875, 0.125, 0.2447], ["Sb", 0.625, 0.875, 0.2447], ["Sb", 0.875, 0.625, 0.2447], ["In", 0.0, 0.25, 0.1958], ["In", 0.25, 0.0, 0.1958], ["In", 0.0, 0.75, 0.1958], ["In", 0.25, 0.5, 0.1958], ["In", 0.5, 0.25, 0.1958], ["In", 0.75, 0.0, 0.1958], ["In", 0.5, 0.75, 0.1958], ["In", 0.75, 0.5, 0.1958], ["Sb", 0.125, 0.125, 0.1468], ["Sb", 0.375, 0.375, 0.1468], ["Sb", 0.125, 0.625, 0.1468], ["Sb", 0.375, 0.875, 0.1468], ["Sb", 0.625, 0.125, 0.1468], ["Sb", 0.875, 0.375, 0.1468], ["Sb", 0.625, 0.625, 0.1468], ["Sb", 0.875, 0.875, 0.1468], ["In", 0.9921, 0.0067, 0.096], ["In", 0.2436, 0.261, 0.0957], ["In", 0.9972, 0.4962, 0.0949], ["In", 0.2471, 0.7503, 0.1005], ["In", 0.4992, 0.0049, 0.0993], ["In", 0.7534, 0.2494, 0.0934], ["In", 0.4979, 0.4961, 0.0956], ["In", 0.7507, 0.7511, 0.098], ["Sb", 0.1135, 0.3686, 0.0415], ["Sb", 0.3872, 0.1426, 0.0502], ["Sb", 0.1161, 0.8651, 0.0512], ["Sb", 0.3594, 0.6234, 0.0514], ["Sb", 0.6063, 0.3562, 0.0432], ["Sb", 0.8925, 0.1352, 0.0387], ["Sb", 0.6191, 0.8755, 0.0538], ["Sb", 0.8711, 0.6271, 0.0457], ["In", 0.0727, 0.1958, 0.9826], ["In", 0.2706, 0.9832, 0.0187], ["In", 0.0148, 0.7325, 0.9968], ["In", 0.2156, 0.53, 0.9994], ["In", 0.5058, 0.213, 0.9785], ["In", 0.749, 0.0003, 0.0055], ["In", 0.4773, 0.7565, 0.0059], ["In", 0.7064, 0.5237, 0.0089], ["O", 0.824, 0.1001, 0.9307], ["Hf", 0.5166, 0.6227, 0.6456], ["Hf", 0.9219, 0.1103, 0.8842], ["O", 0.447, 0.9237, 0.9025], ["O", 0.4683, 0.3948, 0.7432], ["O", 0.87, 0.6802, 0.756], ["O", 0.0358, 0.7993, 0.5449], ["Hf", 0.4262, 0.7733, 0.8906], ["O", 0.1137, 0.3665, 0.8303], ["Hf", 0.6785, 0.1471, 0.809], ["O", 0.236, 0.7043, 0.8014], ["O", 0.4934, 0.8455, 0.8308], ["Hf", 0.5847, 0.6347, 0.9371], ["Hf", 0.3191, 0.9931, 0.6518], ["O", 0.4465, 0.3056, 0.9237], ["Hf", 0.2651, 0.1121, 0.9314], ["Hf", 0.9175, 0.8939, 0.555], ["O", 0.1755, 0.0645, 0.9774], ["O", 0.2236, 0.5712, 0.6899], ["O", 0.1581, 0.9562, 0.6737], ["Hf", 0.4267, 0.2285, 0.8645], ["O", 0.5407, 0.7445, 0.6787], ["Hf", 0.8112, 0.0449, 0.7192], ["O", 0.9402, 0.8001, 0.8227], ["Hf", 0.2537, 0.3815, 0.8035], ["Hf", 0.4811, 0.2536, 0.7657], ["O", 0.4795, 0.2216, 0.7085], ["O", 0.2735, 0.7675, 0.552], ["O", 0.9445, 0.3894, 0.6287], ["O", 0.7363, 0.6755, 0.9237], ["O", 0.9021, 0.8185, 0.6105], ["O", 0.0039, 0.9872, 0.6067], ["Hf", 0.2178, 0.6359, 0.7461], ["O", 0.9353, 0.5171, 0.7957], ["O", 0.5629, 0.1445, 0.865], ["O", 0.5299, 0.6987, 0.7795], ["O", 0.3741, 0.4851, 0.799], ["O", 0.3391, 0.3626, 0.4935], ["O", 0.4711, 0.2598, 0.5687], ["O", 0.7606, 0.8307, 0.5493], ["O", 0.6508, 0.0596, 0.5175], ["O", 0.5593, 0.8848, 0.5518], ["Hf", 0.1004, 0.7713, 0.812], ["Sc", 0.7228, 0.2512, 0.6573], ["O", 0.7777, 0.7648, 0.6894], ["O", 0.5537, 0.2649, 0.6377], ["Hf", 0.5908, 0.3581, 0.5874], ["Hf", 0.1882, 0.254, 0.6254], ["O", 0.5136, 0.4626, 0.6266], ["Hf", 0.2652, 0.964, 0.8401], ["O", 0.3194, 0.4675, 0.9612], ["O", 0.5902, 0.6315, 0.9961], ["Hf", 0.4747, 0.1388, 0.6109], ["Hf", 0.2427, 0.7177, 0.6549], ["O", 0.1279, 0.7874, 0.6232], ["O", 0.3322, 0.5135, 0.5676], ["Hf", 0.8109, 0.5349, 0.9006], ["O", 0.3104, 0.4096, 0.865], ["O", 0.149, 0.4151, 0.6353], ["Sc", 0.6126, 0.69, 0.8279], ["Hf", 0.1369, 0.7152, 0.5691], ["Hf", 0.4953, 0.3755, 0.6819], ["O", 0.3994, 0.0005, 0.5923], ["Hf", 0.0057, 0.9936, 0.7818], ["Hf", 0.6537, 0.8388, 0.6756], ["Hf", 0.75, 0.3951, 0.7352], ["O", 0.4138, 0.0957, 0.9457], ["Hf", 0.8547, 0.7044, 0.6408], ["O", 0.5133, 0.5389, 0.6972], ["O", 0.8523, 0.2072, 0.6177], ["O", 0.6112, 0.098, 0.5984], ["Hf", 0.3817, 0.3813, 0.5471], ["Hf", 0.0421, 0.3351, 0.8859], ["O", 0.5097, 0.5216, 0.9077], ["O", 0.885, 0.8788, 0.4946], ["O", 0.9773, 0.7591, 0.9371], ["Hf", 0.8428, 0.3297, 0.5811], ["O", 0.7664, 0.1529, 0.8606], ["O", 0.1355, 0.4268, 0.9147], ["Hf", 0.8577, 0.6552, 0.8161], ["O", 0.0523, 0.4689, 0.7058], ["O", 0.9736, 0.7478, 0.6791], ["O", 0.222, 0.7721, 0.7105], ["O", 0.966, 0.0993, 0.7389], ["Sc", 0.561, 0.0802, 0.7088], ["Hf", 0.0923, 0.1979, 0.7388], ["O", 0.6139, 0.0715, 0.9724], ["O", 0.3698, 0.6509, 0.751], ["O", 0.9965, 0.9833, 0.9006], ["O", 0.4037, 0.6597, 0.8491], ["O", 0.4963, 0.7267, 0.5929], ["O", 0.6674, 0.9522, 0.7145], ["Hf", 0.492, 0.551, 0.7583], ["O", 0.0726, 0.6651, 0.7658], ["O", 0.5858, 0.8278, 0.958], ["O", 0.0544, 0.87, 0.7519], ["O", 0.9946, 0.0257, 0.5326], ["O", 0.5785, 0.7341, 0.886], ["O", 0.7012, 0.1236, 0.6877], ["O", 0.3708, 0.2654, 0.8087], ["O", 0.0789, 0.2027, 0.5937], ["O", 0.1487, 0.0611, 0.7621], ["Hf", 0.6615, 0.428, 0.8215], ["Hf", 0.9548, 0.3619, 0.6859], ["O", 0.7401, 0.7655, 0.8134], ["Hf", 0.0373, 0.4974, 0.6005], ["O", 0.2894, 0.1414, 0.6354], ["Sc", 0.9661, 0.5689, 0.7414], ["O", 0.7259, 0.3761, 0.6173], ["O", 0.3903, 0.894, 0.5141], ["Hf", 0.2764, 0.3658, 0.9243], ["O", 0.526, 0.4463, 0.5436], ["Hf", 0.4268, 0.507, 0.8547], ["Sc", 0.9031, 0.8089, 0.7261], ["O", 0.6548, 0.4916, 0.7623], ["O", 0.6374, 0.2538, 0.939], ["O", 0.0833, 0.5768, 0.5474], ["Hf", 0.526, 0.9828, 0.8538], ["Hf", 0.9728, 0.8417, 0.8875], ["O", 0.7739, 0.1239, 0.7678], ["O", 0.0872, 0.7366, 0.8694], ["O", 0.6153, 0.2898, 0.7933], ["Hf", 0.7962, 0.9075, 0.8203], ["O", 0.9261, 0.4194, 0.8699], ["O", 0.9967, 0.3065, 0.756], ["Sc", 0.0303, 0.6158, 0.9165], ["O", 0.0143, 0.2104, 0.9215], ["O", 0.2138, 0.295, 0.7513], ["O", 0.1745, 0.6028, 0.6144], ["O", 0.9443, 0.597, 0.6199], ["O", 0.6332, 0.9736, 0.9038], ["O", 0.3334, 0.9854, 0.7096], ["O", 0.2833, 0.3323, 0.5909], ["O", 0.3941, 0.0605, 0.842], ["O", 0.5504, 0.113, 0.7709], ["O", 0.7953, 0.8864, 0.9673], ["O", 0.2195, 0.0162, 0.8912], ["Hf", 0.9439, 0.3624, 0.8092], ["Hf", 0.5075, 0.9635, 0.9552], ["Hf", 0.197, 0.4166, 0.7058], ["O", 0.3048, 0.8303, 0.8576], ["O", 0.704, 0.3073, 0.5485], ["O", 0.9695, 0.2306, 0.8446], ["O", 0.8322, 0.2818, 0.7006], ["Hf", 0.0224, 0.892, 0.6503], ["O", 0.6816, 0.4947, 0.9451], ["Hf", 0.2112, 0.9259, 0.7328], ["O", 0.7144, 0.4065, 0.8782], ["O", 0.2062, 0.4845, 0.7606], ["Hf", 0.3839, 0.7592, 0.7983], ["O", 0.919, 0.532, 0.9394], ["O", 0.3034, 0.89, 0.7811], ["Hf", 0.6408, 0.7479, 0.5731], ["O", 0.9126, 0.0155, 0.8301], ["O", 0.8544, 0.9301, 0.7632], ["O", 0.8176, 0.8686, 0.8796], ["O", 0.6978, 0.6695, 0.6199], ["O", 0.8237, 0.0189, 0.574], ["O", 0.3657, 0.6245, 0.6413], ["O", 0.8595, 0.4766, 0.7103], ["Hf", 0.679, 0.9847, 0.5719], ["O", 0.4726, 0.0483, 0.6612], ["O", 0.3296, 0.3916, 0.6719], ["O", 0.8837, 0.2191, 0.5399], ["O", 0.6462, 0.3552, 0.6961], ["O", 0.6656, 0.9888, 0.8223], ["O", 0.9068, 0.9466, 0.6869], ["O", 0.435, 0.7024, 0.9426], ["Hf", 0.7181, 0.8326, 0.9247], ["O", 0.9463, 0.4329, 0.5547], ["O", 0.6629, 0.8802, 0.6191], ["O", 0.3288, 0.8403, 0.6318], ["O", 0.6455, 0.662, 0.5226], ["Hf", 0.6867, 0.1234, 0.9124], ["Hf", 0.2885, 0.4923, 0.6222], ["Hf", 0.4066, 0.852, 0.5744], ["O", 0.2888, 0.2179, 0.8874], ["O", 0.7395, 0.5717, 0.8377], ["Hf", 0.9522, 0.1184, 0.5794], ["O", 0.2156, 0.2508, 0.9566], ["O", 0.1141, 0.6264, 0.9694], ["O", 0.3998, 0.9062, 0.9911], ["O", 0.9095, 0.636, 0.873], ["O", 0.1166, 0.9257, 0.8228], ["Hf", 0.5921, 0.3866, 0.9141], ["O", 0.1015, 0.2656, 0.6841], ["O", 0.5247, 0.3661, 0.8569], ["O", 0.7955, 0.3606, 0.7937], ["O", 0.5525, 0.5385, 0.8213]]}, "definitions": "The barrier for holes is the channel's valence edge less the insulator's, and that for electrons is the insulator's conduction edge less the channel's. By our own rule, the glass's valence edge passes over one filled level for every 20 anions, which in oxides usually puts it 0.2 to 0.7 eV under the highest, and with nitrogen can put it further. Its conduction edge passes over up to as many empty levels that are spread over fewer than ten atoms.", "notes_on_the_results": {"caveats": ["The channel has next to no gap in this calculation, and any that the real one has would lower the barrier for electrons."]}, "run_times": ["r²SCAN and HSE06 on the channel's crystal in our DFT code (8 atoms): 59 s on 16 vCPUs (AMD EPYC).", "melt, quench and vibrations of the glass with PET-MAD, 6 runs (106 atoms): 2,211 to 2,326 s each on 4 vCPUs (AMD EPYC).", "r²SCAN relaxation of the glass in our DFT code, 6 runs (106 atoms): 157 to 809 s each on 16 vCPUs (AMD EPYC, Intel Xeon).", "levels of the glass in our DFT code, once with HSE06 and twice with dielectric-dependent PBE0, 6 runs (106 atoms): 526 to 819 s each on 16 vCPUs (AMD EPYC, Intel Xeon).", "melt and quench of the insulator on the channel with PET-MAD, 10 runs (277 atoms): 789 to 1,779 s each on 16 vCPUs (AMD EPYC, Intel Xeon).", "r²SCAN relaxation of the stack in our DFT code, 10 runs (277 atoms): 700 to 1,486 s each on 16 vCPUs (AMD EPYC, Intel Xeon)."]}